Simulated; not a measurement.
{"molecule": "MoHCl2", "what": "How dichlorohydridomolybdenum ionises, takes up an electron and breaks into ions, in the gas", "formula": "HCl2Mo", "about": "Each species is calculated as one molecule in vacuum, in its lowest form found. Molecules are chosen to fill series, and some have never been made.", "series": ["The ions of MHCl2, in the gas", "The ions of MoCl2X, in the gas", "The ions of MoHX2, in the gas", "The ions of MoHₙCl2, in the gas", "The ions of MoH₃₋ₙClₙ, in the gas", "The ions of MoHClₙ, in the gas", "Ions by the loss of H from MHCl2, in the gas", "Ions by the loss of X from MoCl2X, in the gas", "Ions by the loss of H from MoHX2, in the gas", "Ions by the loss of H from MoH₃₋ₙClₙ, in the gas", "Ions by the loss of H from MoHClₙ, in the gas", "Ions by the loss of Cl from MHCl2, in the gas", "Ions by the loss of Cl from MoCl2X, in the gas", "Ions by the loss of X from MoHX2, in the gas", "Ions by the loss of Cl from MoHₙCl2, in the gas", "Ions by the loss of Cl from MoH₃₋ₙClₙ, in the gas", "Ions by the loss of Cl from MoHClₙ, in the gas"], "method": {"program": "PySCF 2.15.1, with density fitting. Our own code converges most of its orbitals, by direct minimisation, moves the atoms, and does some of its sums in a faster order.", "structures": "Relaxed in ωB97X-D3(BJ) and def2-TZVP (def2-SVP on C and H past 12 atoms), with core potentials beyond Kr, and with diffuse s and p functions for an anion. Differences of its forces gave the harmonic vibrations. Hirshfeld's charges and spins rest on spherical, spin-restricted Hartree–Fock atoms in their ground configurations, with fractional fillings.", "search": "A neutral's shapes, conformers and spins were searched with the learned potential OrbMol-v2, and then with DFT. Each ion was relaxed in its likely spins, first in def2-SVP, from the neutral's structure, from forms that the potential proposed and, with up to 8 atoms, from stretched and bent ones. It's the lowest form that any start reached, even if its bonds changed. Other isomers weren't searched for, and may lie lower.", "energies": "Differences of single points on those structures, with all electrons and scalar relativity (X2C), in x2c-TZVPPall with diffuse s, p and d functions (on H, x2c-TZVPall with a diffuse s). Each electronic state is the lowest found in ωB97X-D3(BJ), and the other methods start from it. Open shells are unrestricted, and so is a singlet where that was found to lower it. The main method is ωB97M-V, whose VV10 term is added after convergence, and B2GP-PLYP is a double hybrid. Each species has the spin that is lowest in ωB97M-V, unless all three other functionals put another lower. PBE0, and r²SCAN more so, tend to spread a hole or an extra electron too widely, which makes such ions too stable. An anion counts only if it holds its electron, in ωB97M-V and at its own structure, since the energy of one that doesn't depends on the basis.", "CCSD(T)": "On BHandHLYP's determinant of the same state, in x2c-QZVPPall with diffuse s to f functions (on H, x2c-TZVPPall with diffuse s and p). The empty orbitals are cut to the natural ones with fillings over about 10⁻⁴, and MP2 adds the rest. The valence is correlated, with the outer core of groups 1 to 12 and the filled d shell of groups 13 and 14. It isn't extrapolated to a complete basis.", "shared_terms": "Every method's value includes the same spin–orbit shift, from two-component X2C with Boettger's screening, in a split-valence basis, with 30% exact and 70% non-collinear Slater exchange, whose spin part is scaled where a transition metal's spin would otherwise change. In tests that scaling itself lowered a state by up to 0.14 eV (2% of an ionisation energy), and which states had it isn't recorded. The shift can also miss much of a degenerate level's lowering, which matters most in small radicals of heavy metals. Adiabatic values and thresholds are for 0 K, with the same unscaled zero-point energies. Vertical ones have none. An affinity is positive where the anion lies below the neutral.", "neutrals_whose_search_was_refined_in_PBE0-D3(BJ)_in_dft": ["MoCl2"]}, "checks_against_measurements": ["On 24 measured vertical ionisation energies of transition metals' compounds (d⁰ and d¹⁰ halides and oxides, metallocenes and two carbonyls), ωB97M-V is off by a mean of 0.22 eV (2.3%), which passes the limit of 5% that was set beforehand, as do its trends. It had no case like this one, so this counts as unchecked.", "On 23 measured adiabatic ionisation energies of transition metals' compounds (small oxides, carbonyls, Cp compounds and three monofluorides), ωB97M-V is off by a mean of 0.22 eV (2.9%), which passes the limit of 5% that was set beforehand, as do its trends. It had no case like this one, so this counts as unchecked.", "On 36 measured adiabatic electron affinities of transition metals' compounds (mostly oxides and carbonyls, with only two halides), ωB97M-V is off by a mean of 0.20 eV (9.8%), which passes the limit of 12% that was set beforehand, as do its trends. It had no case like this one, so this counts as unchecked.", "On 14 measured vertical detachment energies (two thirds of them of metal halides' closed-shell anions), ωB97M-V is off by a mean of 0.13 eV (2.7%), but that is too few to judge. It gave no value for 1 more. Its mean signed error is -2.0%, and its largest is 0.22 eV. Its differences between related molecules are 17% off, and 5 of the 5 that are clearly not zero have the right sign. The other methods' mean errors are PBE0-D3(BJ) 11.1% on 14, r²SCAN-D4 15.0% on 14, B2GP-PLYP-D3(BJ) 5.4% on 14, CCSD(T) 1.2% on 14.", "On 16 measured thresholds of dissociative ionisation (of halomethanes, three hydrides and three carbonyls), ωB97M-V is off by a mean of 0.25 eV (2.1%), which passes the limit of 3% that was set beforehand, as do its trends. It had no case like this one, so this counts as unchecked.", "Vertical affinities and the other thresholds have no check of their own."], "check_of_the_search": "120 of these molecules, of up to 25 atoms, were drawn at random and calculated again from other starts, with twice the search. Of 63 main-group ones, 59 kept their ionisation energies and adiabatic affinity within 0.05 eV (about 0.5% of an ionisation energy), and in 1 a value changed by over 0.2 eV or only one search found the ion. Of 57 with a transition metal, 54 kept their ionisation energies and adiabatic affinity within 0.05 eV (about 0.5% of an ionisation energy), and in none a value changed by over 0.2 eV or only one search found the ion.", "check_in_a_second_code": "Psi4 1.11 repeated ωB97M-V's single points for 56 small molecules drawn at random, from its own first guess and with no search for the electronic state. Of 99 adiabatic ionisation energies and affinities, 88 agree within 0.02 eV (about 0.2% of an ionisation energy, or 1% of an affinity), and 9 differ by over 0.1 eV. In 8 of those Psi4's total energies are the higher, as they would be if it stopped in a higher state. The median difference is 0.3 meV. ", "ionisation": {"vertical_ionisation_energy": {"eV": {"ωB97M-V": 9.07, "PBE0-D3(BJ)": 8.99, "r²SCAN-D4": 8.8, "B2GP-PLYP-D3(BJ)": 8.88, "CCSD(T)": 8.92}, "agreement": "They agree on its sign, and span 0.27 eV (3% of ωB97M-V's).", "of_which_eV": {"spin–orbit": 0.0}}, "adiabatic_ionisation_energy": {"eV": {"ωB97M-V": 8.84, "PBE0-D3(BJ)": 8.77, "r²SCAN-D4": 8.65, "B2GP-PLYP-D3(BJ)": 8.67, "CCSD(T)": 8.73}, "agreement": "They agree on its sign, and span 0.19 eV (2% of ωB97M-V's).", "of_which_eV": {"zero-point": 0.02, "spin–orbit": 0.0}}, "the_ion's_relaxation_from_the_neutral's_structure_in_ωB97M-V_eV": -0.25, "the_orbital_that_is_emptied_in_ωB97M-V": {"percent_on": {"Mo 4d": 69, "Cl 3p": 28}, "rms_radius_Å": 1.6, "without_that_electron_it_is_a": "triplet"}}, "attachment": {"vertical_electron_affinity": {"eV": {"ωB97M-V": 1.78, "PBE0-D3(BJ)": 1.78, "r²SCAN-D4": 1.72, "B2GP-PLYP-D3(BJ)": 1.73, "CCSD(T)": 1.82}, "agreement": "They agree on its sign, and span 0.10 eV (6% of ωB97M-V's).", "of_which_eV": {"spin–orbit": 0.0}}, "adiabatic_electron_affinity": {"eV": {"ωB97M-V": 2.46, "PBE0-D3(BJ)": 2.4, "r²SCAN-D4": 2.33, "B2GP-PLYP-D3(BJ)": 2.39, "CCSD(T)": 2.49}, "agreement": "They agree on its sign, and span 0.16 eV (7% of ωB97M-V's).", "of_which_eV": {"zero-point": 0.04, "spin–orbit": 0.0}}, "anion's_vertical_detachment_energy": {"eV": {"ωB97M-V": 2.89, "PBE0-D3(BJ)": 2.88, "r²SCAN-D4": 2.81, "B2GP-PLYP-D3(BJ)": 2.85, "CCSD(T)": 2.89}, "agreement": "They agree on its sign, and span 0.08 eV (3% of ωB97M-V's).", "of_which_eV": {"spin–orbit": -0.01}}, "the_ion's_relaxation_from_the_neutral's_structure_in_ωB97M-V_eV": -0.64, "the_extra_electron's_orbital_in_the_relaxed_anion_in_ωB97M-V": {"percent_on": {"Mo 4d": 76, "Cl 3p": 21}, "rms_radius_Å": 1.6, "without_that_electron_it_is_a": "quartet"}}, "breaking": {"a_threshold_is": "The least energy that an electron has to bring, for two parts at rest in their lowest forms. An ion can appear later than that, since no barrier or rate of breaking is calculated, and attachment happens only at the molecule's resonances, which aren't calculated either. A negative threshold means that the step gives out energy. To break a bond into neutrals or an ion pair, an electron usually has to excite the molecule first, which can take several eV more than the energy given. Only the breaks that are listed were calculated, and another, such as one within a ligand or the loss of H2 or HX, may need less.", "breaks": [{"parts": [{"species": "MoCl2", "name": "molybdenum dichloride", "spins": {"MoCl2": "quintet", "MoCl2⁺": "quartet", "MoCl2⁻": "sextet"}, "in_ωB97M-V_eV": {"adiabatic ionisation energy": 8.69, "adiabatic electron affinity": 2.35}}, {"species": "H", "name": "hydrogen atom", "spins": {"H": "doublet", "H⁺": "singlet", "H⁻": "singlet"}, "in_ωB97M-V_eV": {"adiabatic ionisation energy": 13.45, "adiabatic electron affinity": 0.76}}], "thresholds": [{"bond dissociation energy at 0 K": "MoHCl2 → MoCl2 + H", "eV": {"ωB97M-V": 2.47, "PBE0-D3(BJ)": 2.38, "r²SCAN-D4": 2.49, "B2GP-PLYP-D3(BJ)": 2.42, "CCSD(T)": 2.46}, "agreement": "They agree on its sign, and span 0.11 eV (4% of ωB97M-V's).", "of_which_eV": {"zero-point": -0.17, "spin–orbit": 0.0}}, {"dissociative ionisation": "e⁻ + MoHCl2 → MoCl2⁺ + H + 2 e⁻", "eV": {"ωB97M-V": 11.16, "PBE0-D3(BJ)": 11.02, "r²SCAN-D4": 11.01, "B2GP-PLYP-D3(BJ)": 10.97, "CCSD(T)": 11.08}, "agreement": "They agree on its sign, and span 0.19 eV (2% of ωB97M-V's).", "of_which_eV": {"zero-point": -0.16, "spin–orbit": -0.01}, "dissociation_energy_of_MoHCl2⁺_into_these_in_ωB97M-V_eV": 2.32}, {"dissociative ionisation": "e⁻ + MoHCl2 → MoCl2 + H⁺ + 2 e⁻", "eV": {"ωB97M-V": 15.92, "PBE0-D3(BJ)": 16.02, "r²SCAN-D4": 16.1, "B2GP-PLYP-D3(BJ)": 15.99, "CCSD(T)": 16.06}, "agreement": "They agree on its sign, and span 0.18 eV (1% of ωB97M-V's).", "of_which_eV": {"zero-point": -0.17, "spin–orbit": 0.0}, "dissociation_energy_of_MoHCl2⁺_into_these_in_ωB97M-V_eV": 7.08}, {"dissociative attachment": "e⁻ + MoHCl2 → MoCl2⁻ + H", "eV": {"ωB97M-V": 0.11, "PBE0-D3(BJ)": 0.0, "r²SCAN-D4": 0.15, "B2GP-PLYP-D3(BJ)": 0.05, "CCSD(T)": 0.01}, "agreement": "They leave its sign open, as one is within 0.05 eV of zero, and span 0.15 eV (136% of ωB97M-V's).", "of_which_eV": {"zero-point": -0.18, "spin–orbit": 0.01}, "dissociation_energy_of_MoHCl2⁻_into_these_in_ωB97M-V_eV": 2.57}, {"dissociative attachment": "e⁻ + MoHCl2 → MoCl2 + H⁻", "eV": {"ωB97M-V": 1.71, "PBE0-D3(BJ)": 1.8, "r²SCAN-D4": 1.81, "B2GP-PLYP-D3(BJ)": 1.91, "CCSD(T)": 1.74}, "agreement": "They agree on its sign, and span 0.20 eV (12% of ωB97M-V's).", "of_which_eV": {"zero-point": -0.17, "spin–orbit": 0.0}, "dissociation_energy_of_MoHCl2⁻_into_these_in_ωB97M-V_eV": 4.16}, {"ion pair": "e⁻ + MoHCl2 → MoCl2⁺ + H⁻ + e⁻", "eV": {"ωB97M-V": 10.4, "PBE0-D3(BJ)": 10.43, "r²SCAN-D4": 10.33, "B2GP-PLYP-D3(BJ)": 10.46, "CCSD(T)": 10.36}, "agreement": "They agree on its sign, and span 0.13 eV (1% of ωB97M-V's).", "of_which_eV": {"zero-point": -0.16, "spin–orbit": -0.01}}]}, {"parts": [{"species": "MoHCl", "name": "chlorohydridomolybdenum", "spins": {"MoHCl": "quintet", "MoHCl⁺": "sextet", "MoHCl⁻": "sextet"}, "in_ωB97M-V_eV": {"adiabatic ionisation energy, to MoHCl⁺ (rearranged)": 8.05, "adiabatic electron affinity": 1.75}, "notes": ["MoHCl⁺ has 1 stretched or broken Mo–H bond (3.12 Å) and 1 new Cl–H contact at a bonding distance (1.29 Å).", "In the search's def2-SVP, the lowest form with the neutral's bonds is a quartet 0.4 eV higher, which may not be a minimum."]}, {"species": "Cl", "name": "chlorine atom", "spins": {"Cl": "doublet", "Cl⁺": "triplet", "Cl⁻": "singlet"}, "in_ωB97M-V_eV": {"adiabatic ionisation energy": 12.99, "adiabatic electron affinity": 3.59}}], "thresholds": [{"bond dissociation energy at 0 K": "MoHCl2 → MoHCl + Cl", "eV": {"ωB97M-V": 3.94, "PBE0-D3(BJ)": 3.92, "r²SCAN-D4": 4.01, "B2GP-PLYP-D3(BJ)": 3.97, "CCSD(T)": 3.92}, "agreement": "They agree on its sign, and span 0.09 eV (2% of ωB97M-V's).", "of_which_eV": {"zero-point": -0.05, "spin–orbit": -0.03}}, {"dissociative ionisation": "e⁻ + MoHCl2 → MoHCl⁺ (rearranged) + Cl + 2 e⁻", "eV": {"ωB97M-V": 11.99, "PBE0-D3(BJ)": 12.02, "r²SCAN-D4": 12.35, "B2GP-PLYP-D3(BJ)": 12.05, "CCSD(T)": 12.01}, "agreement": "They agree on its sign, and span 0.36 eV (3% of ωB97M-V's).", "of_which_eV": {"zero-point": 0.0, "spin–orbit": -0.03}, "dissociation_energy_of_MoHCl2⁺_into_these_in_ωB97M-V_eV": 3.15}, {"dissociative ionisation": "e⁻ + MoHCl2 → MoHCl + Cl⁺ + 2 e⁻", "eV": {"ωB97M-V": 16.92, "PBE0-D3(BJ)": 16.89, "r²SCAN-D4": 17.04, "B2GP-PLYP-D3(BJ)": 16.86, "CCSD(T)": 16.82}, "agreement": "They agree on its sign, and span 0.22 eV (1% of ωB97M-V's).", "of_which_eV": {"zero-point": -0.05, "spin–orbit": -0.01}, "dissociation_energy_of_MoHCl2⁺_into_these_in_ωB97M-V_eV": 8.08}, {"dissociative attachment": "e⁻ + MoHCl2 → MoHCl⁻ + Cl", "eV": {"ωB97M-V": 2.19, "PBE0-D3(BJ)": 2.14, "r²SCAN-D4": 2.26, "B2GP-PLYP-D3(BJ)": 2.23, "CCSD(T)": 2.06}, "agreement": "They agree on its sign, and span 0.20 eV (9% of ωB97M-V's).", "of_which_eV": {"zero-point": -0.08, "spin–orbit": -0.03}, "dissociation_energy_of_MoHCl2⁻_into_these_in_ωB97M-V_eV": 4.64}, {"dissociative attachment": "e⁻ + MoHCl2 → MoHCl + Cl⁻", "eV": {"ωB97M-V": 0.35, "PBE0-D3(BJ)": 0.4, "r²SCAN-D4": 0.44, "B2GP-PLYP-D3(BJ)": 0.46, "CCSD(T)": 0.4}, "agreement": "They agree on its sign, and span 0.11 eV (31% of ωB97M-V's).", "of_which_eV": {"zero-point": -0.05, "spin–orbit": 0.01}, "dissociation_energy_of_MoHCl2⁻_into_these_in_ωB97M-V_eV": 2.81}, {"ion pair": "e⁻ + MoHCl2 → MoHCl⁺ (rearranged) + Cl⁻ + e⁻", "eV": {"ωB97M-V": 8.4, "PBE0-D3(BJ)": 8.5, "r²SCAN-D4": 8.78, "B2GP-PLYP-D3(BJ)": 8.55, "CCSD(T)": 8.49}, "agreement": "They agree on its sign, and span 0.38 eV (5% of ωB97M-V's).", "of_which_eV": {"zero-point": 0.0, "spin–orbit": 0.01}}]}], "notes": ["In ωB97M-V the lowest dissociative ionisation here is e⁻ + MoHCl2 → MoCl2⁺ + H + 2 e⁻, at 11.16 eV. It's the lowest in the other methods too.", "In ωB97M-V the lowest dissociative attachment here is e⁻ + MoHCl2 → MoCl2⁻ + H, at 0.11 eV. It's the lowest in the other methods too."]}, "structures": [{"species": "MoHCl2", "spin": "quartet", "⟨S²⟩_in_ωB97M-V": 3.77, "spins_relaxed": ["doublet", "quartet"], "starts_relaxed": {"by the learned potential": 34, "by DFT": 10}, "in_ωB97X-D3(BJ)": {"parts": [{"part": "Mo", "count": 1, "Hirshfeld_charge_e": 0.54, "Hirshfeld_spin": 2.77}, {"part": "H", "count": 1, "distances_Å": {"Mo–H": 1.691}, "Hirshfeld_charge_e": -0.12, "Hirshfeld_spin": 0.01}, {"part": "Cl", "count": 2, "distances_Å": {"Mo–Cl": 2.243}, "Hirshfeld_charge_e": -0.21, "Hirshfeld_spin": 0.11}], "angles_degrees": {"Cl–Mo–Cl": [126], "Cl–Mo–H": [111, 112]}, "zero_point_energy_eV": 0.222, "harmonic_wavenumbers_cm⁻¹": "86 160 406 418 554 1951", "atoms_Å": "Mo 0.000 0.000 0.000; H 1.031 -0.966 -0.928; Cl 0.534 2.172 -0.168; Cl -0.642 -1.050 1.876"}}, {"species": "MoHCl2⁺", "spin": "triplet", "⟨S²⟩_in_ωB97M-V": 2.01, "spins_relaxed": ["singlet", "triplet", "quintet"], "electronic_energies_of_other_low_spins_over_this_one_eV": {"singlet": {"ωB97M-V": 0.29, "PBE0-D3(BJ)": 0.31, "r²SCAN-D4": 0.26, "B2GP-PLYP-D3(BJ)": 0.29, "note": "This is a mixture of spins (⟨S²⟩ is 0.88 in ωB97M-V), so the pure singlet's gap may differ much. It's probably about twice as large."}}, "starts_relaxed": {"by the learned potential": 60, "by DFT": 19}, "in_ωB97X-D3(BJ)": {"parts": [{"part": "Mo", "count": 1, "Hirshfeld_charge_e": 0.88, "Hirshfeld_spin": 1.91}, {"part": "H", "count": 1, "distances_Å": {"Mo–H": 1.657}, "Hirshfeld_charge_e": -0.02, "Hirshfeld_spin": 0.01}, {"part": "Cl", "count": 2, "distances_Å": {"Mo–Cl": 2.144}, "Hirshfeld_charge_e": 0.07, "Hirshfeld_spin": 0.04}], "angles_degrees": {"Cl–Mo–Cl": [131], "Cl–Mo–H": [103]}, "zero_point_energy_eV": 0.24, "harmonic_wavenumbers_cm⁻¹": "91 174 476 483 570 2071", "atoms_Å": "Mo 0.000 0.000 0.000; H 1.130 -0.910 -0.801; Cl 0.740 1.999 -0.230; Cl -0.396 -1.157 1.760"}}, {"species": "MoHCl2⁻", "spin": "quintet", "⟨S²⟩_in_ωB97M-V": 6.02, "spins_relaxed": ["singlet", "triplet", "quintet"], "starts_relaxed": {"by the learned potential": 60, "by DFT": 18}, "in_ωB97X-D3(BJ)": {"parts": [{"part": "Mo", "count": 1, "Hirshfeld_charge_e": 0.15, "Hirshfeld_spin": 3.69}, {"part": "H", "count": 1, "distances_Å": {"Mo–H": 1.725}, "Hirshfeld_charge_e": -0.21, "Hirshfeld_spin": 0.03}, {"part": "Cl", "count": 2, "distances_Å": {"Mo–Cl": 2.415}, "Hirshfeld_charge_e": -0.47, "Hirshfeld_spin": 0.14}], "angles_degrees": {"Cl–Mo–Cl": [154], "Cl–Mo–H": [103]}, "zero_point_energy_eV": 0.182, "harmonic_wavenumbers_cm⁻¹": "82 165 285 295 329 1773", "atoms_Å": "Mo 0.000 0.000 0.000; H 0.727 -1.013 -1.192; Cl 0.461 2.230 -0.805; Cl -0.937 -1.583 1.564"}}], "run_times": ["search over shapes, conformers and spins, with the learned potential OrbMol-v2, 2 runs (3 to 4 atoms): 11 to 12 s each on 4 vCPUs (AMD EPYC, Intel Xeon).", "ωB97X-D3(BJ) relaxations of a neutral species, with its vibrations, and its single points in four functionals and with spin–orbit coupling, and its ions at that structure, its Hartree–Fock orbitals and its dipole in small fields, in PySCF, 5 runs (1 to 4 atoms): 6 to 558 s each on 4 vCPUs (AMD EPYC, Intel Xeon).", "CCSD(T) in a quadruple-zeta basis, in PySCF, 15 runs (3 to 4 atoms): 81 to 688 s each on 8 vCPUs (AMD EPYC, Intel Xeon).", "search over the ions' shapes, conformers and spins, with the learned potential OrbMol-v2, 3 runs (3 to 4 atoms): 19 to 24 s each on 4 vCPUs (AMD EPYC, Intel Xeon).", "ωB97X-D3(BJ) relaxations of a cation, with its vibrations, and its single points in four functionals and with spin–orbit coupling, in PySCF, 5 runs (1 to 4 atoms): 4 to 502 s each on 4 vCPUs (AMD EPYC, Intel Xeon).", "ωB97X-D3(BJ) relaxations of an anion, with its vibrations, and its single points in four functionals and with spin–orbit coupling, in PySCF, 5 runs (1 to 4 atoms): 4 to 558 s each on 4 vCPUs (AMD EPYC, Intel Xeon).", "CCSD(T) in a quadruple-zeta basis, in PySCF, 6 runs (1 atoms): 4 to 10 s each on 4 vCPUs (AMD EPYC)."]}